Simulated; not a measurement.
{"formula": "ZnSc6Se3S2", "space_group": "C2/m", "property": "band gap", "method": {"name": "HSE06, without phonons or spin–orbit coupling", "program": "dft", "known_error": "In our tests HSE06 closed several narrow gaps, of up to 0.3 eV, and an optical one of 0.75 eV. A zero can also be false where the real crystal has a lower symmetry."}, "notes": ["The calculation keeps the crystal's symmetry, so it could miss a gap that needs orbitals or charges to order, or atoms to pair."], "values": {"band_gap_eV": 0.0}, "structure": {"cell": {"a": 6.571, "b": 11.369, "c": 6.63, "beta": 109.25}, "sites": [["Zn", "2a", 0, 0, 0], ["Sc", "4i", 0.2546, 0, 0.7681], ["Sc", "8j", 0.2435, 0.166, 0.2333], ["Se", "2d", 0, 0.5, 0.5], ["Se", "4h", 0, 0.1677, 0.5], ["S", "4g", 0, 0.3338, 0]], "relaxed_in": "r²SCAN", "starting_structure": "a calculated one from the Alexandria database"}, "ground_state": {"method": "r²SCAN", "program": "dft", "energy_above_hull_meV_per_atom": 45, "band_gap_eV": 0.0, "magnetic_order": "none"}, "run_times": {"this_property": ["HSE06 single point with band energies (12 atoms, 4×4×4 k-mesh, bands at 8 k-points): 34 s on 16 vCPUs (AMD EPYC)."]}}